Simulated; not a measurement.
{"formula": "Ni20Al3B6", "space_group": "Fm-3m", "property": "Bader charges", "method": {"name": "r²SCAN, with Bader's analysis of the density", "program": "our DFT code", "known_error": "In our tests on over 100 crystals, our DFT code's and VASP's mean charges of an element differed by 0.01 e in the median, and by about 0.3 e at most, in perchlorates, where our DFT code's match a calculation with all the electrons."}, "notes": ["Sites are numbered by element in the order of the structure's list, and are given only where an element's atoms differ by 0.05 e or more.", "A Bader charge is not an oxidation state: in a salt it's usually smaller, and in an alloy it also counts how the atoms share the space.", "Our own script averages the atoms' charges, and gives any maximum of the density on a bond between two like atoms of a non-metal or metalloid to those atoms.", "Electrons between the atoms, as in an electride, count as an atom's unless the density has a maximum there."], "values": {"mean_charges_e": {"Ni": -0.21, "Al": 2.01, "B": -0.3}, "charges_of_unlike_sites_e": {"Ni1": -0.27, "Ni2": -0.17, "Al1": 2.21, "Al2": 1.91}, "mean_basin_volumes_Å3": {"Ni": 11.0, "Al": 5.6, "B": 7.1}}, "structure": {"cell": {"a": 10.381}, "sites": [["Ni", "32f", 0.3825, 0.3825, 0.3825], ["Ni", "48h", 0, 0.1691, 0.1691], ["Al", "4a", 0, 0, 0], ["Al", "8c", 0.25, 0.25, 0.25], ["B", "24e", 0.2741, 0, 0]], "relaxed_in": "r²SCAN", "starting_structure": "a calculated one from the Materials Project"}, "ground_state": {"method": "r²SCAN", "program": "our DFT code", "energy_above_hull_meV_per_atom": 0, "magnetic_order": "none"}, "run_times": {"this_property": ["Our DFT code, r²SCAN single point with Bader charges (29 atoms, 7×7×7 k-mesh): 27 s on 16 vCPUs (AMD EPYC)."]}}